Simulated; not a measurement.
{"formula": "La4PtSe2S", "space_group": "P2/m", "property": "plasma frequency and Fermi velocity", "method": {"name": "r²SCAN+rVV10", "program": "The DFT code and BoltzTraP2 26.3.1", "known_error": "In our tests on 28 metals, its plasma frequencies missed the measured ones by 13% in the median and were mostly too high, most of all in the magnets Fe and FeSn, at 1.7 and 2.6 times the measured."}, "notes": ["BoltzTraP2 interpolated the bands from 1921 irreducible k-points. The sums over the Fermi surface are at 300 K, without spin–orbit coupling. The plasma frequency is Drude's, unscreened. All electrons are taken to have one mean free path λ, which isn't calculated. Correlations that make electrons heavier are left out."], "structure": {"cell": {"a": 7.452, "b": 4.182, "c": 7.525, "beta": 109.99}, "sites": [["La", "2m", 0.2594, 0, 0.757], ["La", "2n", 0.2371, 0.5, 0.2313], ["Pt", "1a", 0, 0, 0], ["Se", "1f", 0, 0.5, 0.5], ["Se", "1g", 0.5, 0, 0.5], ["S", "1e", 0.5, 0.5, 0]], "relaxed_in": "r²SCAN+rVV10", "starting_structure": "a calculated one from the Alexandria database"}, "values": {"plasma_frequency_eV": 2.47, "rms_fermi_velocity_1e5_m_per_s": 3.36, "resistivity_times_mean_free_path_1e-16_ohm_m2": 29.5, "lowest_plasma_frequency_eV": 1.95, "highest_plasma_frequency_eV": 2.89, "resistivity_times_mean_free_path_along_best_axis_1e-16_ohm_m2": 22.8, "resistivity_times_mean_free_path_along_worst_axis_1e-16_ohm_m2": 43.3}, "ground_state": {"method": "r²SCAN+rVV10", "program": "dft", "energy_above_hull_meV_per_atom": 33, "magnetic_order": "none"}, "notes_on_the_results": {"notes": ["The plasma frequency is 2.89 eV along [101], 2.48 along b and 1.95 along [10−1], with a root mean square of 2.47. On their own k-mesh, these sums have 0.57 states per eV and atom at the Fermi level.", "The resistivity times λ is 22.8 × 10⁻¹⁶ Ω m² along [101], 28.8 along b and 43.3 along [10−1], with a harmonic mean of 29.5."]}, "run_times": {"this_property": ["r²SCAN+rVV10 single point with band energies, 7 runs (8 atoms, 224 k-points): from 12 s (bands at 275 k-points) to 59 s (bands at 1,921 k-points) on 16 vCPUs (AMD EPYC), summing to 2.7 min.", "BoltzTraP2, band interpolation and Boltzmann transport, 4 runs (8 atoms): from 3 s (4 bands, 100 irreducible k-points) to 20 s (5 bands, 1,921 irreducible k-points) on 4 vCPUs (AMD EPYC), summing to 30 s.", "Together these used 46 vCPU-minutes."]}}